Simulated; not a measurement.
{"formula": "Rb2KTiOF5", "space_group": "I4mm", "property": "spin–orbit splittings at the band edges", "method": {"name": "r²SCAN with spin–orbit coupling", "program": "dft", "known_error": "In our tests on 11 semiconductors with no atom heavier than tellurium, r²SCAN's split-off energies were typically 5% under the measured ones (in Carrier and Wei, arXiv:cond-mat/0403409), while its gaps are usually too narrow, and its spin splittings have had only one test against measurement (Sakano et al., arXiv:1205.3005)."}, "notes": ["The bands, and so the gap, were made self-consistent with spin–orbit coupling, with no atom moved.", "Coordinates of k are in the reciprocal axes of the conventional cell.", "The remaining notes are on the crystal's structure and ground state.", "In a wide-gap oxide of Ti, V, Nb, Ta, Mo or W, the gap in r²SCAN is typically 0 to 15% below the measured edge of absorption, by our tests."], "values": {"r²SCAN_gap_without_the_coupling_eV": 4.67, "r²SCAN_gap_with_the_coupling_eV": 4.66, "valence_top_at": "Γ", "conduction_bottom_at": "zone-boundary point k = (0, 0, 1)", "valence_spin_splitting_meV": 0, "valence_spin_splitting_coefficient_α_eV_Å": "under 0.05", "conduction_spin_splitting_meV": 0, "conduction_spin_splitting_coefficient_α_eV_Å": "under 0.05"}, "structure": {"cell": {"a": 6.26, "c": 8.93}, "sites": [["Rb", "4b", 0, 0.5, 0], ["K", "2a", 0, 0, 0.2435], ["Ti", "2a", 0, 0, 0.7596], ["O", "2a", 0, 0, 0.9499], ["F", "2a", 0, 0, 0.5243], ["F", "8c", 0.2169, 0.2169, 0.7342]], "relaxed_in": "r²SCAN", "starting_structure": "a calculated one from the Open Quantum Materials Database"}, "ground_state": {"method": "r²SCAN", "program": "dft", "energy_above_hull_meV_per_atom": 0, "magnetic_order": "none"}, "notes_on_the_results": {"notes": ["Without the coupling, the valence edge at Γ has three levels within 184 meV. With it, the second pair of levels there lies 20 meV lower than the first, and the third 194 meV lower. The closest fit to one threefold level has a split-off energy of 31 meV. That doesn't count as a value, since unrelated levels can fit so small an energy by chance.", "Without the coupling, the conduction edge isn't a threefold level that lies clear of the other bands, so it gets no split-off energy.", "Spins at the valence edge: the band's two branches lie within 1 meV of each other. Near Γ they have no splitting that is linear in k, or one with a coefficient under 0.05 eV Å.", "Spins at the conduction edge: the band's two branches lie within 1 meV of each other. Near the zone-boundary point k = (0, 0, 1) they have no splitting that is linear in k, or one with a coefficient under 0.05 eV Å."]}, "run_times": {"this_property": ["r²SCAN+SOC single point with band energies (10 atoms, 75 k-points, with a search for the band edges over many further k-points): 30 s on 16 vCPUs (Intel Xeon)."]}}